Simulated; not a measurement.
{"formula": "MnVO3", "space_group": "P-1", "property": "phonon spectrum", "method": {"name": "harmonic phonons by finite displacements in r²SCAN+U", "program": "The DFT code for the forces and phonopy 4.13 for the interpolation, with our own scripts for the force constants and sums", "known_error": "In our tests of r²SCAN on magnetic insulators, mostly with a U, the highest optical frequency at Γ, without any longitudinal shift, was typically 1% from the measured one and at worst 35% (17 crystals), and the entropy, which lacks the spins' part, up to 22% too low (4)."}, "notes": ["The force constants are from frozen waves at 8 distinct wavevectors, on a superlattice that is at least 10 Å across.", "The LO–TO splitting is from Born charges and ε∞ found by perturbation theory with PBEsol+U, on the crystal as relaxed in PBEsol+U, with a U of 3.9 eV on Mn and 2.4 eV on V, so the longitudinal modes and the highest frequency are less sure than the rest.", "The optical frequencies at Γ are without the shift of the longitudinal modes.", "The sums over the modes are given whether or not the crystal survives to each temperature, and leave out anharmonicity, thermal expansion and the spins' part.", "An instability between the calculated wavevectors could be missed, as could a weak one to a uniform strain.", "The Debye temperature is that of a Debye spectrum with the same mean frequency, and can lie far from the usual one, which rests on the sound waves.", "The dispersion's lines are in the reciprocal axes of the conventional cell, and run from Γ up to the wave that doubles the primitive cell. A point with * is interpolated, which is least sure for the lowest branches, and can make a real mode imaginary. At ζ = 0 the longitudinal modes have their shift for that direction.", "Wavevectors q are in the reciprocal axes of the conventional cell.", "The remaining notes are on the crystal's structure and ground state.", "In our tests on oxides, the gap in r²SCAN with a U missed measured ones by 0.5 eV on average, and was about as often too wide as too narrow.", "r²SCAN+U can choose the wrong magnetic order, or give one to a crystal that really has none.", "With a U, an order of the d orbitals can distort a crystal far more than it really does."], "caution": "Some of these results are doubtful; see the notes after them.", "values": {"has_imaginary_modes": false, "highest_frequency_cm-1": 759, "optical_frequencies_at_gamma_cm-1": [158, 193, 198, 203, 212, 238, 239, 249, 275, 278, 301, 346, 362, 373, 378, 387, 433, 434, 460, 462, 478, 535, 550, 580, 607, 672, 673], "highest_longitudinal_frequency_at_gamma_cm-1": 759, "frequencies_at_zone_boundary_cm-1": {"q = (0, 0, 1/2)": [103, 108, 132, 132, 149, 210, 210, 218, 232, 254, 260, 290, 295, 320, 338, 360, 372, 373, 376, 396, 441, 468, 484, 531, 550, 557, 600, 620, 662, 712], "q = (0, 1/2, 0)": [106, 125, 126, 140, 164, 175, 204, 219, 242, 243, 256, 277, 285, 307, 311, 349, 365, 394, 405, 429, 439, 479, 492, 524, 553, 554, 627, 644, 675, 685], "q = (1/2, 1/2, 0)": [110, 125, 132, 143, 166, 180, 192, 211, 222, 260, 273, 281, 309, 316, 333, 344, 350, 363, 422, 423, 439, 479, 499, 508, 543, 554, 602, 638, 680, 703], "q = (1/2, 1/2, 1/2)": [112, 120, 130, 141, 143, 172, 209, 233, 241, 252, 266, 287, 314, 318, 321, 321, 355, 364, 408, 423, 462, 467, 473, 484, 558, 588, 617, 621, 660, 727], "q = (1/2, 0, 0)": [112, 114, 120, 143, 168, 185, 196, 205, 238, 257, 274, 277, 293, 307, 337, 350, 356, 374, 422, 424, 439, 447, 455, 490, 543, 568, 590, 654, 707, 717], "q = (0, 1/2, 1/2)": [116, 131, 134, 144, 160, 186, 194, 204, 218, 236, 254, 278, 289, 309, 325, 348, 369, 384, 408, 434, 450, 463, 484, 520, 558, 575, 603, 642, 659, 694], "q = (1/2, 0, 1/2)": [120, 133, 138, 146, 161, 166, 188, 212, 233, 254, 273, 286, 305, 309, 350, 353, 356, 370, 387, 409, 442, 449, 502, 539, 553, 553, 627, 640, 646, 728]}, "dispersion_cm-1": {"(ζ, 0, 0)": {"ζ = 0": [0, 0, 0, 158, 193, 198, 206, 212, 238, 240, 249, 278, 301, 309, 361, 362, 377, 378, 392, 434, 453, 460, 466, 478, 548, 580, 607, 663, 673, 727], "ζ = 1/4*": [62, 74, 142, 152, 169, 189, 194, 207, 231, 239, 260, 281, 298, 311, 351, 356, 362, 380, 402, 436, 444, 452, 462, 483, 544, 583, 591, 657, 690, 727], "ζ = 1/2": [112, 114, 120, 143, 168, 185, 196, 205, 238, 257, 274, 277, 293, 307, 337, 350, 356, 374, 422, 424, 439, 447, 455, 490, 543, 568, 590, 654, 707, 717]}, "(0, ζ, 0)": {"ζ = 0": [0, 0, 0, 158, 193, 199, 211, 212, 238, 239, 249, 275, 278, 301, 354, 362, 378, 379, 422, 434, 442, 460, 478, 521, 550, 580, 607, 652, 673, 681], "ζ = 1/4*": [68, 73, 137, 143, 165, 189, 199, 210, 228, 251, 254, 270, 286, 302, 350, 355, 365, 388, 410, 429, 442, 461, 485, 533, 545, 569, 616, 650, 675, 684], "ζ = 1/2": [106, 125, 126, 140, 164, 175, 204, 219, 242, 243, 256, 277, 285, 307, 311, 349, 365, 394, 405, 429, 439, 479, 492, 524, 553, 554, 627, 644, 675, 685]}, "(0, 0, ζ)": {"ζ = 0": [0, 0, 0, 158, 193, 199, 212, 223, 238, 249, 272, 278, 287, 301, 349, 362, 373, 378, 387, 433, 434, 460, 478, 498, 536, 580, 607, 610, 673, 712], "ζ = 1/4*": [61, 63, 121, 152, 163, 177, 215, 230, 246, 251, 266, 277, 291, 314, 346, 361, 370, 375, 381, 410, 440, 467, 481, 509, 545, 570, 604, 615, 667, 712], "ζ = 1/2": [103, 108, 132, 132, 149, 210, 210, 218, 232, 254, 260, 290, 295, 320, 338, 360, 372, 373, 376, 396, 441, 468, 484, 531, 550, 557, 600, 620, 662, 712]}}, "density_of_states": {"bin_width_cm-1": 40, "percent_of_modes": [0, 1, 4, 9, 8, 8, 7, 9, 9, 6, 7, 7, 5, 4, 4, 4, 5, 3, 1]}, "mean_frequency_cm-1": 359, "mean_frequency_by_element_cm-1": {"Mn": 194, "V": 312, "O": 430}, "debye_temperature_of_the_mean_frequency_K": 689, "widest_gap_cm-1": 0, "zero_point_energy_meV_per_atom": 66.8, "vibrational_free_energy_meV_per_atom": {"50 K": 67, "100 K": 66, "200 K": 58, "298 K": 43, "600 K": -39, "1000 K": -202}, "vibrational_entropy_J_per_K_mol_atoms": {"50 K": 0.7, "100 K": 3.6, "200 K": 11.1, "298 K": 18.0, "600 K": 33.0, "1000 K": 45.2}, "isochoric_heat_capacity_J_per_K_mol_atoms": {"50 K": 2.0, "100 K": 7.0, "200 K": 15.0, "298 K": 19.1, "600 K": 23.2, "1000 K": 24.3}, "isochoric_specific_heat_at_298_K_J_per_g_K": 0.622, "mean_on_site_force_constant_N_per_m": {"Mn": 146, "V": 368, "O": 197}, "rms_displacement_along_one_axis_at_298_K_Å": {"Mn": 0.078, "V": 0.064, "O": 0.077}, "rms_displacement_along_one_axis_at_0_K_Å": {"Mn": 0.043, "V": 0.038, "O": 0.055}, "rms_displacement_by_axis_at_298_K_Å": {"Mn": {"a": 0.073, "b": 0.079, "c": 0.082}, "V": {"a": 0.063, "b": 0.062, "c": 0.065}, "O": {"a": 0.074, "b": 0.076, "c": 0.08}}}, "structure": {"cell": {"a": 5.012, "b": 5.099, "c": 5.515, "alpha": 62.56, "beta": 64.61, "gamma": 61.57}, "sites": [["Mn", "2i", 0.1449, 0.1371, 0.08], ["V", "2i", 0.354, 0.3365, 0.4521], ["O", "2i", 0.0751, 0.4464, 0.2714], ["O", "2i", 0.2805, 0.9343, 0.7293], ["O", "2i", 0.4713, 0.7141, 0.2645]], "relaxed_in": "r²SCAN+U (U = 1.7 eV on Mn and 1 eV on V)", "starting_structure": "a calculated one from the Open Quantum Materials Database"}, "ground_state": {"method": "r²SCAN+U", "program": "dft", "energy_above_hull_meV_per_atom": 13, "magnetic_order": "antiferromagnetic"}, "notes_on_the_results": {"notes": ["The zone's boundary is listed only where a wave doubles the cell. The softest mode there has 51% of its kinetic energy on V, 32% on O and 17% on Mn, and moves the atoms mostly along b. V moves furthest.", "The spectrum has no gap wider than 6 cm⁻¹.", "The forces are those of its calculated antiferromagnetic order at 0 K.", "Its d or f orbitals are ordered, and how its modes split depends on which of their states the search found.", "The remaining notes are on the crystal's structure and ground state.", "The crystal's relaxation began in space group R-3 with 10 atoms in the primitive cell, and didn't keep that symmetry.", "The pattern of the opposed spins is in doubt, since the order that was lowest in rougher runs seems to lack a change of structure by which the ground state gained.", "Against the structure on which the magnetic orders were first compared, the lowest one's relaxation strains the crystal by up to 2.9% and shifts atoms by up to 0.08 Å."]}, "run_times": {"this_property": ["r²SCAN+U single point, 145 runs (spin-polarised): from 15 s (20 atoms, 108 k-points) to 79 s (40 atoms, 54 k-points) on 16 vCPUs, summing to 88 min.", "PBEsol+U single point, 4 runs (20 atoms, spin-polarised): from 8 s (24 k-points, light settings) to 15 s (48 k-points) on 4 vCPUs (AMD EPYC), summing to 47 s.", "PBEsol+U single point (20 atoms, 196 k-points, spin-polarised): 20 s on 16 vCPUs (AMD EPYC).", "PBEsol+U search for the lowest filling of the orbitals, 2 runs (20 atoms, 18 k-points, spin-polarised, light settings): 7 to 90 s each on 4 vCPUs (AMD EPYC).", "PBEsol+U relaxation (20 atoms, 48 k-points, spin-polarised, 8 steps): 17 s on 16 vCPUs (AMD EPYC).", "PBEsol+U single point with band energies, 3 runs (20 atoms, 196 k-points, spin-polarised): from 16 s (bands at 30 k-points) to 29 s (bands at 134 k-points) on 16 vCPUs (AMD EPYC), summing to 62 s.", "PBEsol+U DFPT permittivity and Born charges with their ground state (20 atoms, 108 k-points, further k-points of its own for the field's response, spin-polarised): 62 s on 16 vCPUs (AMD EPYC).", "phonopy, phonon spectrum and thermal properties from given force constants (10 atoms): 6 s on 4 vCPUs (AMD EPYC).", "phonopy, phonon density of states from given force constants (10 atoms): 4 s on 4 vCPUs (AMD EPYC).", "phonopy, phonon dispersion from given force constants (10 atoms): 1 s on 4 vCPUs (AMD EPYC).", "Together these used 24 vCPU-hours."]}}